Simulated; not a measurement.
{"formula": "FeCoB2", "space_group": "P2_1/m", "property": "magnetic ground state among collinear orders", "method": {"name": "r²SCAN", "program": "dft", "known_error": "On metals of V to Ni other than oxides and halides in our tests, it told rightly whether a magnet has a net moment or is an antiferromagnet in 82 of 96, made strong magnets' net moments 14% too large on average, and gave moments to 13 of 22 that have no magnetic order. Its competing phases and elements may have used any of our builds. Put on one zero, their energies agreed within 0.13 meV per atom in nine of ten, but about one magnetic run in fifty ended in another state."}, "notes": ["The moments are spins alone, and a site's is that within a sphere whose radius is about 0.4 of its atom's shortest bond.", "r²SCAN puts the magnetic metals Cr, Fe and Co too low in energy beside many of their compounds, so one that has been made can seem unstable, most of all where that element is among its competing phases.", "Plain r²SCAN's moments in the antiferromagnetic metals that we tested were about right where the measured ones are large, but 1 to 2 μB too high where those are about 2 μB or less. Plain r²SCAN also gives moments, small or large, to many metals that have no magnetic order."], "caution": "Some of these results are doubtful; see the notes after them.", "structure": {"cell": {"a": 3.984, "b": 2.96, "c": 5.305, "beta": 91.11}, "sites": [["Fe", "2e", 0.1257, 0.25, 0.1751], ["Co", "2e", 0.374, 0.25, 0.6784], ["B", "2e", 0.6159, 0.25, 0.0363], ["B", "2e", 0.8781, 0.25, 0.5322]], "relaxed_in": "r²SCAN", "starting_structure": "a calculated one from the Open Quantum Materials Database"}, "values": {"magnetic_order": "antiferromagnetic", "kind_of_order_is_decided_in_this_method": true, "net_moment_μB_per_formula_unit": 0.0, "site_moments_μB": {"Fe": [1.88, -1.88], "Co": [0.11, -0.11]}, "list_of_orders": [{"order": "the ground state's order (spins opposed in none of the Fe–Fe pairs at 2.55 Å, all at 3.85 Å and none at 3.89 Å)", "energy_meV_per_magnetic_atom": -41}, {"order": "spins opposed in none of the Fe–Fe pairs at 2.55 Å, none at 3.85 Å and all at 3.89 Å", "energy_meV_per_magnetic_atom": -36}, {"order": "spins opposed in none of the Fe–Fe pairs at 2.55 Å, all at 3.85 Å and all at 3.89 Å", "energy_meV_per_magnetic_atom": -23}, {"order": "spins opposed in all of the Fe–Fe pairs at 2.55 Å, all at 3.85 Å and all at 3.89 Å", "energy_meV_per_magnetic_atom": -6.6}, {"order": "parallel spins on Fe with Co opposed", "energy_meV_per_magnetic_atom": 0}]}, "ground_state": {"method": "r²SCAN", "program": "dft", "energy_above_hull_meV_per_atom": 39}, "notes_on_the_results": {"notes": ["By their coarse meshes of k-points, the list's energies can be several meV off.", "Spins are parallel out to 2.96 Å, and opposed in all of the Fe–Fe pairs at 3.84 Å and in none at 3.90 Å. The spins form (100) layers 1.0 to 3.0 Å apart, two up and two down.", "This is the lowest state found from 31 collinear starts. The list's distances and energies, per Fe, are from rougher runs with fewer k-points, on the structure relaxed from parallel spins. With the two compared states relaxed and with the full k-points, this state lies 46 meV per Fe below the state whose large Fe spins are parallel. The list leaves out further states, from +19.4 up."]}}